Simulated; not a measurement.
{"formula": "Cs2AgCl3", "space_group": "Pnma", "property": "band gap", "method": {"name": "HSE06, without phonons or spin–orbit coupling, but for the values that name the coupling", "program": "dft", "known_error": "In our tests on ten ionic halides to which it gave 4 to 6 eV, HSE06 was 1.1 to 2.6 eV narrower than the measured band gap."}, "structure": {"cell": {"a": 13.087, "b": 4.513, "c": 13.685}, "sites": [["Cs", "4c", 0.0127, 0.25, 0.173], ["Cs", "4c", 0.1732, 0.25, 0.5188], ["Ag", "4c", 0.2544, 0.25, 0.8005], ["Cl", "4c", 0.137, 0.25, 0.951], ["Cl", "4c", 0.2765, 0.25, 0.2106], ["Cl", "4c", 0.4421, 0.25, 0.8595]], "relaxed_in": "r²SCAN+rVV10", "starting_structure": "a measured one from the Crystallography Open Database"}, "values": {"band_gap_eV": 4.56, "gap_type": "direct", "valence_top_at": "Γ", "conduction_bottom_at": "Γ", "least_direct_gap_eV": 4.56, "band_gap_with_spin_orbit_eV": 4.51}, "ground_state": {"method": "r²SCAN+rVV10", "program": "dft", "energy_above_hull_meV_per_atom": 6, "band_gap_eV": 3.55, "magnetic_order": "none"}, "notes_on_the_results": {"notes": ["The gap with spin–orbit coupling is HSE06's, less the 0.05 eV that the coupling takes from the gap in r²SCAN on this structure."]}, "run_times": {"this_property": ["HSE06 single point with band energies (24 atoms, 6 k-points, bands at 6 k-points): 39 s on 32 vCPUs (AMD EPYC).", "r²SCAN single point (24 atoms, 12 k-points): 22 s on 4 vCPUs (AMD EPYC).", "r²SCAN single point (24 atoms, 48 k-points): 18 s on 16 vCPUs (AMD EPYC).", "r²SCAN single point with band energies (24 atoms, 12 k-points, bands at 54 k-points): 24 s on 16 vCPUs (AMD EPYC).", "r²SCAN single point with band energies (24 atoms, 12 k-points, bands at 5 k-points): 25 s on 4 vCPUs (AMD EPYC).", "r²SCAN+SOC single point with band energies (24 atoms, 12 k-points, with a search for the band edges over many further k-points): 39 s on 16 vCPUs (AMD EPYC).", "Together these used 46 vCPU-minutes.", "Of these, the runs added for a study of the band edges with spin–orbit coupling (methods run: r²SCAN, r²SCAN+SOC) used 25 vCPU-minutes.", "A calculation may also rest on runs that weren't added for it."]}}